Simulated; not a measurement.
{"film": "amorphous Al–Sn–Zn oxide (Al:Sn:Zn = 1:2:4)", "atoms_in_a_cell": {"Al": 10, "Sn": 20, "Zn": 40, "O": 95}, "method": "Plane-wave PAW calculations in our DFT code, on periodic amorphous cells of 52 to 72 metal atoms, which a learned potential quenched and r²SCAN relaxed. The other methods are single points there, and the nuclei are at rest. DD-PBE0 has 1/ε∞ of exact exchange, and HISS is a double range-separated hybrid. DD-RSH-CAM has Thomas and Fermi's range here, counting any filled outer d shells, which isn't fitted to ε(q) as the published method's is. In the gaps that share is 0.287 and that range 1.28 Å⁻¹, while for ε∞ DD-PBE0's share is 1.11 over r²SCAN's ε∞ of the cell. The structures are from the one k-point (¼, ¼, ¼), and the levels and masses from a 2×2×2 mesh that includes Γ. Permittivities are by perturbation theory, with the field on a shifted 2×2×2 mesh in r²SCAN, and at that one k-point in DD-PBE0, which lowered a hybrid's ε∞ by 1% in a cell of InGaZnO₄. The middle of the smooth cutoff is at 540 eV, or 510 in the hybrids and 570 in TASK, and the ageing's trials were at 330.", "film's_making": "The film is modelled by 6 cubic and periodic cells of 165 atoms, with no surface and no hydrogen of their own. They're fully oxidised (Al at +3, Sn at +4, Zn at +2), so no cation dopes them, and they have no carriers. A learned potential cooled each from a melt, at 30 K/ps from 1,900 to 700 K, at no pressure. Its cations began mixed at random, and cells so small can't show whether they would separate. r²SCAN relaxed the cells to zero pressure, though a cube keeps a shear stress, mostly of 1 to 2 GPa, and aged them: it put a vacancy (neutral, and +2) or a proton at each O, or a hydride beside each metal atom, relaxed, undid that and relaxed again, and kept forms that were over 0.04 eV lower with no O–O or metal–metal bond. A wider search can still find lower ones. A sputtered or ALD film isn't made so, and its structure may differ.", "definitions": "The gap is from the highest filled level to the lowest empty one. The former is a localised tail state, so it isn't a Tauc gap. An edge's zero is the electrostatic potential within 0.5 Å of the O nuclei, less the free atom's, as a mean. It depends on the PAW datasets, so only changes between films in one method mean anything. Those aren't band offsets, since the zero moves with O's neighbours, as a core level does. The mass is the mean of three at the conduction band's minimum, with no carriers. The ions' part is harmonic and at fixed strain, and one soft mode can raise it greatly, so a film's is its cells' median. A metal atom is bonded to each O within 2.35 Å for Al, 2.6 Å for Sn and 2.5 Å for Zn. The number of atoms that a state is spread over is the inverse of the sum of their shares' squares. Bragg strength is the mean of the three largest |⟨exp(ik·r)⟩|², and crystal-like atoms are counted by Steinhardt's q₆, each for the more ordered of the cations and the anions. A cell that passed 0.35 or 25% was dropped.", "known_errors": "The following tests are of the same methods in amorphous In–Ga–Zn oxides, and not in this film. In one cell of InGaZnO₄, Γ alone gave gaps within 0.05 eV (1.1%) of this mesh's in r²SCAN, TASK, HSE06, PBE0, DD-RSH-CAM and G₀W₀, and finer meshes raised r²SCAN's ε∞ by 0.4%. G₀W₀'s gap there, at Γ, was 21% wider from HSE06 than from r²SCAN. Before any ageing, eight cells of InGaZnO₄ that were three times as large had mean gaps at Γ 11 ± 4% narrower in r²SCAN and 7 ± 2% in HSE06 than eight of 168 atoms (with standard errors). So the gap isn't converged in size, probably since a larger cell holds a deeper tail state. In r²SCAN those cells were 1.3 ± 0.8% denser, and their mean bonds 0.1 to 0.2% longer. For ten cells drawn at random across the films, r²SCAN in VASP (at 600 eV, with its own PAW datasets) gave gaps at Γ 1.2 to 2.7% narrower than our DFT code's, and pressures of 0.8 to 1.1 GPa, which our DFT code's stiffnesses turn into 0.8 to 1.2% more volume. With harder datasets, at 750 eV and Γ alone, one of them had −0.6 GPa.", "lab_check": "Measured amorphous oxides with Sn, Si or Mg were compared with the nearest of our films, or with a mean of two. Films with W, Al, Hf or any other added cation weren't checked, nor were any masses, edges or permittivities. Four densities, of In–Si and In–Sn oxides, were 7.2% off in r²SCAN (root mean square), and their changes by 60% of the measured ones, which misses our bars of 5 and 50%. In–Si's three were 5 to 9% too high and In–Sn's 4% too low, but they were measured in different ways. With no bar set, ours were 16 and 21% denser than an ALD Sn–Zn oxide and SnO₂ from solution. The peaks of nine In–O, Sn–O and Zn–O bond lengths were 0.8% off (root mean square), within our bar of 2%. Against six measured gaps of oxides with Sn or Mg, HSE06's were 17 to 45% too narrow (31% on average), which misses our bar of 15%, r²SCAN's 63% and TASK's 36%, while DD-RSH-CAM's were on average 18% too wide. HISS's and DD-PBE0's were 12 and 15% off, either way (root mean squares). No method gave the changes from film to film better than guessing none, though the papers' ways of reading a gap differ by about as much as their films do. A measured gap is an extrapolated onset, which leaves out the tail states that set these.", "cell": 5, "structure_in_r²SCAN": {"cube's_side_Å": 12.6635, "positions_Å": ["Al 10.786 5.819 0.588", "Al 4.565 12.583 3.404", "Al 5.077 11.802 8.725", "Al 7.610 7.145 9.019", "Al 3.838 9.777 5.445", "Al 1.088 5.935 12.192", "Al 6.423 10.175 4.460", "Al 2.905 7.617 3.296", "Al 8.992 3.423 1.334", "Al 6.544 11.183 1.404", "Sn 6.263 0.148 5.894", "Sn 5.917 7.931 2.179", "Sn 6.338 4.163 10.320", "Sn 2.446 0.564 10.059", "Sn 10.927 5.762 4.092", "Sn 9.684 1.252 6.640", "Sn 11.214 2.278 12.584", "Sn 4.918 4.965 4.552", "Sn 7.801 7.021 12.316", "Sn 9.634 11.842 0.207", "Sn 12.412 7.752 6.359", "Sn 11.235 8.640 12.246", "Sn 10.910 2.458 3.856", "Sn 11.963 0.409 9.911", "Sn 12.456 8.148 2.546", "Sn 2.969 4.319 9.681", "Sn 1.624 1.385 2.184", "Sn 3.254 4.315 1.953", "Sn 5.097 9.395 11.515", "Sn 6.498 7.442 5.843", "Zn 0.928 5.662 7.878", "Zn 4.347 6.419 11.998", "Zn 0.126 4.248 1.976", "Zn 1.531 10.392 11.227", "Zn 11.662 10.893 6.880", "Zn 8.201 5.859 2.934", "Zn 2.462 8.532 0.616", "Zn 9.521 7.319 6.583", "Zn 6.119 4.089 0.769", "Zn 2.490 7.649 9.977", "Zn 2.767 2.489 4.662", "Zn 6.766 1.772 8.590", "Zn 4.345 1.902 12.056", "Zn 9.208 9.218 10.122", "Zn 3.494 11.855 0.492", "Zn 9.670 11.748 8.663", "Zn 12.124 4.039 9.948", "Zn 1.058 2.481 7.532", "Zn 9.370 10.186 5.546", "Zn 7.843 1.803 11.518", "Zn 0.226 0.708 5.248", "Zn 9.301 8.683 2.767", "Zn 8.256 4.337 5.766", "Zn 9.032 4.100 8.992", "Zn 11.383 11.234 3.441", "Zn 10.784 6.804 9.365", "Zn 6.487 2.651 3.505", "Zn 1.571 3.058 12.181", "Zn 3.175 6.957 6.761", "Zn 2.246 10.127 7.795", "Zn 7.107 11.588 10.585", "Zn 11.130 4.079 6.855", "Zn 8.740 12.251 3.486", "Zn 4.843 8.676 8.631", "Zn 1.189 10.322 4.804", "Zn 3.015 0.153 6.644", "Zn 7.288 9.959 7.601", "Zn 0.214 11.192 1.173", "Zn 4.441 3.008 7.165", "Zn 12.459 9.272 9.041", "O 2.710 3.300 8.079", "O 9.400 7.080 3.885", "O 4.627 5.327 0.900", "O 8.282 12.632 11.633", "O 4.884 6.288 6.112", "O 6.378 10.620 12.391", "O 11.100 8.585 10.265", "O 9.636 10.389 3.662", "O 11.052 5.949 6.152", "O 6.591 9.829 2.664", "O 0.302 10.055 2.992", "O 6.581 3.901 5.013", "O 4.504 4.970 10.709", "O 9.202 7.646 8.531", "O 5.844 11.229 7.201", "O 3.734 3.783 5.600", "O 3.307 9.998 12.303", "O 10.340 0.941 8.653", "O 1.714 9.388 9.580", "O 2.643 11.041 6.024", "O 8.121 11.953 1.647", "O 12.315 11.564 5.157", "O 4.828 11.184 4.535", "O 12.191 2.316 10.774", "O 10.314 2.382 1.939", "O 7.666 1.125 6.948", "O 10.862 8.777 1.564", "O 1.239 4.735 10.830", "O 0.958 12.211 10.947", "O 4.457 7.888 10.367", "O 3.813 0.117 11.481", "O 9.472 1.114 4.495", "O 0.360 9.631 12.609", "O 3.118 2.473 0.848", "O 7.981 6.230 6.263", "O 4.025 8.348 2.128", "O 1.757 1.480 6.035", "O 9.834 11.792 6.667", "O 5.311 8.806 4.898", "O 7.046 5.239 12.012", "O 3.306 12.059 8.623", "O 0.383 2.185 0.782", "O 7.445 11.591 4.820", "O 9.334 3.347 7.122", "O 0.511 9.566 6.951", "O 7.621 9.213 5.684", "O 1.623 4.889 0.848", "O 4.742 1.037 6.821", "O 12.209 7.470 4.369", "O 9.795 7.025 12.263", "O 2.393 7.093 11.895", "O 11.087 11.858 1.584", "O 2.655 6.150 8.748", "O 7.864 2.832 9.851", "O 9.548 4.188 4.222", "O 12.101 4.119 3.781", "O 1.885 3.258 3.047", "O 12.647 4.009 8.010", "O 7.851 7.613 1.608", "O 6.041 2.749 11.886", "O 9.268 2.783 12.368", "O 5.843 0.954 4.074", "O 5.423 3.224 8.780", "O 11.612 4.290 0.209", "O 3.697 8.885 7.127", "O 0.910 0.956 8.757", "O 9.274 5.153 1.424", "O 5.332 10.321 9.724", "O 11.444 2.121 5.915", "O 2.606 8.838 4.527", "O 8.253 10.607 9.161", "O 7.420 5.443 9.196", "O 1.794 12.250 1.316", "O 9.722 10.039 12.001", "O 5.024 12.040 1.774", "O 3.383 5.918 3.491", "O 3.050 0.784 3.546", "O 6.530 8.055 7.899", "O 12.254 6.820 12.405", "O 10.977 0.335 11.794", "O 6.371 6.535 3.651", "O 1.604 7.608 2.078", "O 11.624 11.200 8.961", "O 7.385 3.230 1.931", "O 7.561 8.038 10.606", "O 10.522 4.992 9.719", "O 12.573 1.216 3.396", "O 4.827 3.655 2.992", "O 1.398 6.602 6.241", "O 12.399 7.260 8.345", "O 6.121 0.239 9.540", "O 2.803 2.482 10.721", "O 5.765 7.821 0.072", "O 10.663 8.894 6.372", "O 11.637 6.227 2.178"], "greatest_shear_stress_from_being_held_cubic_GPa": 2.4}, "network_in_r²SCAN": {"percent_of_atoms_by_their_number_of_bonds": {"Al": {"4": 70, "5": 30}, "Sn": {"5": 35, "6": 65}, "Zn": {"4": 72, "5": 25, "6": 2}, "O": {"3": 56, "4": 43, "5": 1}}, "bonds'_quartiles_Å": {"Al–O": [1.772, 1.788, 1.835], "Sn–O": [2.021, 2.055, 2.115], "Zn–O": [1.945, 1.988, 2.068]}, "percent_of_linked_polyhedra_that_share": {"a corner": 80, "an edge": 20, "a face": 0}, "radius_of_a_cell's_widest_void_to_the_nuclei_Å": 2.5, "Bragg_strength": 0.19, "percent_of_crystal-like_atoms": 1, "mean_Bader_charges_e": {"Al": 2.58, "Sn": 2.54, "Zn": 1.32, "O": -1.36}}, "edge_states_in_HSE06": {"highest_filled": {"atoms_that_it_is_spread_over": 11, "percent_on": {"Al": 0, "Sn": 1, "Zn": 18, "O": 81}}, "lowest_empty": {"atoms_that_it_is_spread_over": 137, "percent_on": {"Al": 3, "Sn": 20, "Zn": 24, "O": 53}}}, "warnings_on_these_values": ["permittivities: soft_polar_mode", "DD-PBE0's ε∞: coarse_field_mesh"], "values": {"gap, in eV": {"r²SCAN": 1.44, "TASK": 2.32, "HSE06": 2.59, "HISS": 3.51, "DD-PBE0": 3.66, "DD-RSH-CAM": 4.5}, "valence edge against a reference at the O atoms, in eV": {"r²SCAN": -9.97, "TASK": -10.43, "HSE06": -10.83, "HISS": -11.83, "DD-PBE0": -11.51, "DD-RSH-CAM": -12.36}, "conduction edge against a reference at the O atoms, in eV": {"r²SCAN": -8.53, "TASK": -8.11, "HSE06": -8.24, "HISS": -8.33, "DD-PBE0": -7.85, "DD-RSH-CAM": -7.86}, "electron's effective mass, in m₀": {"r²SCAN": 0.271, "TASK": 0.334, "HSE06": 0.293}, "optical permittivity ε∞": {"r²SCAN": 3.89, "DD-PBE0": 3.47}, "ions' part of the static permittivity": {"r²SCAN": 8.8}, "density, in g/cm³": {"r²SCAN": 5.54}, "mean Al–O bond, in Å": {"r²SCAN": 1.806}, "mean Sn–O bond, in Å": {"r²SCAN": 2.075}, "mean Zn–O bond, in Å": {"r²SCAN": 2.019}, "mean number of bonds of Al": {"r²SCAN": 4.3}, "mean number of bonds of Sn": {"r²SCAN": 5.65}, "mean number of bonds of Zn": {"r²SCAN": 4.3}, "mean number of bonds of O": {"r²SCAN": 3.45}}, "ageing_in_r²SCAN": {"trials": 1033, "distinct_lower_forms_found,_summed_over_their_rounds": 15, "lower_forms_taken": 5, "each_cell's_fall_in_energy_eV": [1.38], "like_trials_afterwards_at_random_sites": 24, "falls_of_over_0.04_eV_in_those": []}, "note_on_the_runs": "A run of the ageing, or of its test, holds up to about 50 relaxations, of which only the longest gives the steps and atoms below. A figure in a warning there is one run's.", "run_times": ["anneals by molecular dynamics, and relaxations with a learned potential, and not DFT, 3 runs (165 atoms): 97 to 945 s each on one shared H100.", "r²SCAN relaxation of the atoms and the volume, in our DFT code, 4 runs (165 atoms): 32 to 109 s each on 16 vCPUs (AMD EPYC).", "rough r²SCAN relaxations that age the cell, in our DFT code, 346 runs (164 to 166 atoms): 109 to 2,949 s each on 8 vCPUs (AMD EPYC, Intel Xeon).", "r²SCAN relaxations of the ageing's lower forms, in our DFT code, 3 runs (165 atoms): 35 to 520 s each on 16 vCPUs (AMD EPYC, Intel Xeon).", "permittivities by perturbation theory, in r²SCAN and then DD-PBE0, in our DFT code (165 atoms): 78 s on one H100.", "single points in r²SCAN, TASK, HSE06, HISS, DD-PBE0, DD-RSH-CAM, with the search for lower states, in our DFT code (165 atoms): 231 s on one H100.", "effective masses by perturbation theory, in r²SCAN, TASK and HSE06, in our DFT code (165 atoms): 22 s on one H100.", "r²SCAN relaxations that test the cell's ageing, in our DFT code (164 atoms): 1,463 s on 16 vCPUs (Intel Xeon)."]}